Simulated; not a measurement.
{"material": "amorphous Ge₂₅In₁₆Sb₁₁Se₄₈", "nominal_atomic_percent": {"Ge": 25.0, "In": 16.0, "Sb": 11.0, "Se": 48.0}, "how_its_cells_were_made": "A learned potential (a NEP) cooled 6 melts of about 100 atoms (starting temperature 1200 K) at 0.7 K/ps, under 0.3 GPa, and another, PET-MAD, annealed them. VASP, in r²SCAN+rVV10 without spin, then relaxed each glass's atoms and volume at 0 K. The melts were cooled under a load, which was chosen to bring six trial glasses near their measured densities. So fast a quench leaves more disorder than a real glass has, and the composition may really crystallise or unmix.", "cells": 6, "density": {"method": "The volume that VASP's r²SCAN+rVV10 gave after the learned potential's quench.", "known_error": "It was about 4% under the measured density in 32 chalcogenide glasses and films.", "g_per_cm3": 5.3}, "thermal_conductivity": {"method": "Calculated by the harmonic theory of Allen and Feldman, in r²SCAN+rVV10 without spin, by our plane-wave PAW DFT code. That relaxed each cell's atoms again at its volume, to 0.003 eV/Å, and found its force constants by perturbation theory, at 300 eV and Γ. They were interpolated to 4×4×4 wavevectors, with the long-ranged forces of the Born charges. Those forces are left out in cells 1, 3 and 4, where the filled and empty levels at that k-point, which may be a defect's, lie within 0.5 eV, and the levels there are smeared by 0.05 eV. A mode's diffusivity sums its couplings to the others by the heat flux, and we gave that sum's delta function a Gaussian's standard deviation of 0.38 to 0.42 meV, which is four spacings of the lower half of the modes. The modes have Bose–Einstein statistics, and the structure is frozen at every temperature. Anharmonicity, the long free paths of sound waves, any electrons' heat and a film's interfaces are left out.", "known_error": "It usually reads low, and it failed its check on changes. For about 35 chalcogenide glasses and films at room temperature, it gave a median of about 0.75 of the measured value, and 0.6 to 1.15 for eight in ten. Most bulk selenides read about 0.7, as did Ge₂Sb₂Te₅, the best-measured film, while one laboratory's films and two Te-rich glasses mostly read high. It followed the changes among bulk Ge–Ga–Se glasses, but among like tellurides it did worse than assuming none. Other temperatures are unchecked, and many such glasses soften or crystallise below 600 K.", "numerical_tests": "In tests on about ten chalcogenide cells, another k-point moved the value at 300 K by up to 4%, and the recommended 500 eV by about 1% at most. Leaving out the Born charges' forces lowered it by 2 to 6%. VASP's force constants, with our own sum, gave 7% more in one cell. Twice the atoms moved GeSe₂'s by −1 ± 3%.", "cautions": ["Some of these results are doubtful; see the notes after them."], "at_300_k_w_per_m_k": 0.197, "its_standard_error_over_the_cells": 0.005, "by_cell_at_300_k_w_per_m_k": {"1": 0.206, "2": 0.174, "3": 0.208, "4": 0.196, "5": 0.194, "6": 0.204}, "thermal_diffusivity_at_300_k_mm2_per_s": 0.136, "by_temperature_w_per_m_k": {"100 K": 0.175, "150 K": 0.188, "200 K": 0.193, "250 K": 0.196, "300 K": 0.197, "400 K": 0.199, "500 K": 0.199, "600 K": 0.2}, "notes_on_the_results": {"cautions": ["In cell 1, some interpolated modes away from Γ are imaginary, and are left out."]}}, "minimum_thermal_conductivity": {"method": "Cahill and Pohl's formula, for comparison, with the speeds of sound from Voigt's averages of VASP's r²SCAN+rVV10 elastic constants. For those a learned potential proposed how the ions follow a strain.", "known_error": "It reads high. For about 35 chalcogenides, the value at 300 K was a median 1.3 times the measured one, and 1.1 to 2.1 for eight in ten. Such cells' Young's moduli average about 14% under the measured ones, so the speeds are probably a little low.", "longitudinal_and_transverse_speeds_km_per_s": [2.81, 1.51], "at_300_k_w_per_m_k": 0.35, "at_high_temperature_w_per_m_k": 0.36}, "thermodynamics": {"method": "Our harmonic sums over the same r²SCAN+rVV10 modes of our DFT code, at constant volume.", "known_error": "They weren't checked against measurements. They leave out anharmonicity, expansion, the glass transition and the configurational entropy.", "heat_capacity_j_per_g_k": {"100 K": 0.21, "150 K": 0.245, "200 K": 0.261, "250 K": 0.268, "300 K": 0.273, "400 K": 0.278, "500 K": 0.28, "600 K": 0.281}, "vibrational_entropy_at_300_k_j_per_k_and_mole_of_atoms": 42.3, "zero_point_energy_mev_per_atom": 23.7}, "vibrations": {"method": "Our sums over the same harmonic r²SCAN+rVV10 modes and Allen–Feldman diffusivities of our DFT code, with the cells pooled. A participation ratio is 1 where all atoms share a mode's energy equally.", "known_error": "They weren't checked against measurements. In four cells of various glasses, VASP's wavenumbers agreed within about 5 cm⁻¹ (root mean square). So small a cell describes the lowest band poorly, and overstates a localised mode's participation ratio.", "columns": ["per cent of the modes", "their mean diffusivity in mm²/s", "per cent of the conductivity at 300 K", "their mean participation ratio at Γ", "per cent of the infrared intensity at Γ, by the Born charges of cells 2, 5 and 6"], "by_wavenumber_per_cm": {"0 to 20": [1.4, 0.669, 7.0, 0.24, 0.3], "20 to 40": [7.5, 0.33, 19.0, 0.43, 2.1], "40 to 60": [11.8, 0.236, 21.1, 0.47, 3.1], "60 to 80": [11.7, 0.187, 16.6, 0.49, 4.4], "80 to 100": [10.3, 0.145, 11.2, 0.46, 6.7], "100 to 120": [7.3, 0.105, 5.8, 0.36, 7.8], "120 to 140": [6.5, 0.086, 4.2, 0.26, 11.5], "140 to 160": [7.8, 0.073, 4.1, 0.29, 11.4], "160 to 180": [9.1, 0.067, 4.4, 0.27, 14.8], "180 to 200": [8.0, 0.052, 3.0, 0.24, 13.7], "200 to 220": [7.6, 0.043, 2.3, 0.2, 9.8], "220 to 240": [5.3, 0.025, 0.9, 0.12, 5.9], "240 to 260": [3.3, 0.012, 0.3, 0.06, 4.6], "260 to 280": [1.7, 0.006, 0.1, 0.04, 2.6], "280 to 300": [0.4, 0.001, 0.0, 0.03, 0.8], "300 to 320": [0.2, 0.0, 0.0, 0.02, 0.5]}}, "dielectric_response": {"method": "Perturbation theory in r²SCAN+rVV10 by our DFT code, on one shifted k-point, with the ions' part from the harmonic modes at Γ. One soft mode can dominate that part in a cell, so these are medians over cells 2, 5 and 6.", "known_error": "These weren't checked against measurements, and defect levels in a quenched cell's gap can inflate them. In 99 chalcogenide cells the electronic constant was a median 6% above that of a method in VASP, and the static one 9%. In cells 2, 5 and 6, the program warned that the k-points may be too few for this response.", "electronic_dielectric_constant": 12.7, "static_dielectric_constant": 23.5, "mean_born_charges_e": {"Ge": 1.9, "In": 3.22, "Sb": 1.04, "Se": -2.34}}, "run_times": ["r²SCAN+rVV10 relaxation, perturbation theory and Allen–Feldman sums in our DFT code, 3 runs (96 to 104 atoms): 702 to 1,028 s each on 16 vCPUs (AMD EPYC).", "r²SCAN+rVV10 relaxation, perturbation theory with a field and Allen–Feldman sums in our DFT code, 3 runs (96 to 104 atoms): 923 to 1,261 s each on 16 vCPUs (AMD EPYC)."]}